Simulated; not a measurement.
{"material": "amorphous SiO₂/largely crystalline HfO₂ with an oxide layer of 75% Sr and 25% B", "family": "dipole layers between amorphous silica and largely crystalline hafnia", "design": {"dopant": "B", "codopant": "Sr", "share": 75}, "added_cations_1e14_per_cm2": {"B": 1.81, "Sr": 5.44}, "method": "Learned potentials made this structure. NEP89 quenched the two films, and PET-MAD relaxed them, and then, with every mass set to 25 u, melted the middle of the stack at 5000 K, held it at 3200 K for 4.5 ps, cooled it to 1400 K in 9 ps and then to 100 K, and relaxed it. r²SCAN at 500 eV (PAW, Γ point, dipole correction) then relaxed it for up to 12 steps, towards 0.12 eV/Å. Atoms tagged 0 stayed where the potentials put them, and those tagged 2 moved as one body. The undoped stacks' and crystalline oxides' values were calculated beforehand in the DFT code, with the same PAW files. A threshold shift is the vacuum step of a blank, which is the same stack with a layer of HfO₂, less this stack's.", "check_against_measurements": "This method missed its check: for six elements, differences between mean shifts were 0.32 V off, where 0.25 was allowed and predicting no change gives 0.44. That supports a large change's direction, and not its size. The other quantities are unchecked. No measured shift was compared for B. Measured with Sr alone, in other stacks: the most negative of five caps of unknown dose (Kirsch et al., Applied Physics Letters, 2008), whose shifts were 0.25 to 0.6 V in size (Sivasubramani et al., VLSI Symposium 2007).", "limits": "There is no silicon channel, gate metal or fixed charge, and the layer was put at the interface by hand. The potentials have no explicit long-range electrostatics. PET-MAD's energies favour large dipoles more than r²SCAN's do, so it probably exaggerates differences between layers. The slab's free faces can set its gap. The melt's height is fixed by an assumed volume for each oxide, which the added thickness mostly repeats.", "note": "This is one small glass. Its step scatters from glass to glass by 0.6 to 1.2 V, depending on the layer, so only the mean of many is a prediction. A state's shares are as the DFT code divides it among the atoms, and another division would give other shares.", "zero_of_the_shifts": "The blank only adds HfO₂ to HfO₂, which should shift nothing, yet its vacuum step lies 0.26 ± 0.05 V from that of the stack with no layer, for an unknown cause. So the zero of these shifts is unsure by about that much, and those from the blank were mostly more negative than the measured ones.", "threshold_shift_of_all_cells_V": {"mean": -0.932, "standard_error": 0.089, "cells": 127, "mean_from_the_stack_with_no_layer": -0.661}, "r2SCAN": {"vacuum_step_hafnia_less_silica_eV": -0.354, "slab_gap_eV": 4.204, "highest_filled_state_shares": {"O": 0.95, "Si": 0.01, "Hf": 0.04, "Sr": 0.01, "B": 0.0}, "lowest_empty_state_shares": {"O": 0.68, "Si": 0.23, "Hf": 0.02, "Sr": 0.06, "B": 0.0}, "threshold_shift_V": -0.922, "largest_force_left_eV_per_angstrom": 0.095, "dopants": {"B": {"effective_coordination_number": 2.93, "oxygen_bond_angstrom": 1.373, "share_of_its_oxygens_on_Si": 0.0, "share_of_its_oxygens_on_Hf": 0.83}, "Sr": {"effective_coordination_number": 5.27, "oxygen_bond_angstrom": 2.505, "share_of_its_oxygens_on_Si": 0.65, "share_of_its_oxygens_on_Hf": 0.46}}, "Si_O_Si_bridges": 41, "oxygens_on_one_Si": 13, "O_O_bonds": 0}, "structure_from_the_learned_potentials": {"cell_angstrom": [10.5, 10.5, 29.0], "elements": "O O O O O O Si O Si Si Si O O O O O Si Si Si O O O O O O Si Si Si O O O Si O O O O Si O O O O Si O O O O Si Si O O Si Si O O Si O O O O O Si Si Si Si O O O Si O O O Si O O Hf O O Hf Hf Hf O O O Hf O O O O Hf O O O Hf O O Hf O O O O Hf O Hf O O Hf O O O O O O Hf Hf Hf O Hf Hf O O O Hf Hf O Hf O O O Hf O Hf O O O O O O O O Hf Hf O O Hf O O O Sr O Sr O O Sr B Sr B O Sr O O Sr", "tags": "01000110010010111010110110011101111010000110111101110000110000011010101022221112112112212212212122211122122221112211111112221112121121212122221111111111111111111", "positions_angstrom": [[2.609, 7.785, 8.233], [8.661, 0.862, 11.429], [5.663, 5.964, 8.45], [4.306, 8.141, 6.284], [8.296, 1.01, 6.121], [4.796, 5.382, 12.369], [9.754, 2.125, 11.505], [8.242, 5.737, 7.445], [5.286, 4.387, 8.384], [8.992, 4.73, 12.728], [10.488, 8.053, 6.399], [6.395, 3.799, 7.374], [10.488, 5.362, 12.507], [2.153, 3.563, 5.665], [0.545, 1.484, 12.118], [1.11, 9.17, 10.063], [6.94, 5.435, 15.047], [8.825, 5.439, 5.958], [1.286, 7.86, 9.19], [3.838, 4.085, 7.722], [4.56, 1.247, 9.929], [1.542, 7.381, 12.791], [0.274, 1.742, 5.954], [6.665, 7.411, 11.99], [6.636, 10.279, 10.384], [6.728, 1.001, 6.451], [0.624, 3.317, 6.199], [4.909, 2.58, 10.896], [7.83, 7.152, 9.643], [9.884, 2.766, 10.003], [6.477, 1.127, 8.079], [5.63, 0.317, 9.185], [7.498, 6.011, 16.453], [4.181, 7.994, 12.68], [5.313, 3.754, 9.856], [6.797, 8.0, 7.469], [0.435, 2.372, 8.81], [1.538, 8.068, 5.881], [9.853, 0.628, 8.149], [2.889, 5.972, 6.209], [6.051, 10.086, 6.028], [0.446, 6.768, 11.79], [2.145, 9.782, 13.523], [4.785, 4.361, 5.305], [3.728, 2.646, 11.924], [9.079, 3.134, 12.6], [6.366, 10.298, 14.705], [2.76, 8.293, 13.526], [9.567, 6.902, 5.661], [8.102, 5.257, 11.471], [5.318, 6.797, 12.764], [7.959, 6.838, 11.239], [9.976, 4.324, 5.629], [4.895, 9.647, 8.349], [7.15, 6.618, 8.262], [6.222, 2.207, 5.468], [0.177, 5.069, 20.205], [1.012, 6.61, 10.256], [7.487, 4.775, 5.196], [0.604, 3.731, 7.753], [3.409, 4.463, 6.188], [5.507, 8.925, 7.031], [6.265, 3.812, 5.754], [7.056, 0.689, 11.73], [3.17, 7.775, 15.012], [0.049, 7.833, 8.05], [8.307, 5.277, 14.094], [2.859, 7.511, 6.649], [9.422, 7.557, 11.639], [9.984, 9.557, 6.05], [1.753, 1.685, 9.197], [9.77, 0.587, 6.542], [8.872, 3.646, 21.79], [1.879, 8.897, 21.797], [7.122, 10.311, 22.276], [3.622, 1.251, 23.805], [4.669, 9.376, 17.441], [5.018, 8.146, 15.87], [2.001, 2.218, 19.985], [5.374, 2.398, 23.378], [9.535, 3.942, 17.604], [1.843, 3.604, 18.51], [3.628, 8.942, 23.756], [1.659, 9.322, 19.458], [9.783, 9.497, 16.07], [1.875, 6.175, 21.988], [7.125, 6.502, 23.8], [5.773, 4.012, 17.991], [7.124, 5.061, 22.274], [1.875, 3.647, 21.793], [1.691, 0.859, 18.51], [5.377, 3.644, 21.792], [3.623, 10.31, 22.279], [1.656, 6.286, 17.396], [8.874, 8.895, 21.794], [0.392, 2.474, 17.448], [0.126, 6.501, 23.802], [5.373, 0.924, 21.99], [7.124, 1.252, 23.8], [1.741, 8.752, 17.439], [8.958, 4.186, 19.51], [4.071, 2.325, 15.872], [8.873, 2.398, 23.375], [3.625, 3.693, 23.75], [8.563, 6.301, 18.838], [1.876, 7.646, 23.38], [1.874, 0.925, 21.989], [0.124, 1.253, 23.803], [3.626, 6.5, 23.801], [2.718, 7.467, 19.097], [5.9, 6.596, 14.375], [7.665, 2.471, 19.661], [0.124, 10.312, 22.278], [3.624, 5.061, 22.274], [8.654, 8.102, 19.778], [6.875, 1.138, 15.461], [5.384, 9.8, 19.189], [5.658, 3.039, 19.727], [6.966, 4.857, 20.11], [4.773, 10.052, 14.749], [3.872, 2.227, 20.148], [5.375, 7.647, 23.376], [1.874, 2.398, 23.378], [0.123, 8.943, 23.753], [6.464, 6.058, 18.288], [3.629, 4.984, 20.185], [7.278, 10.224, 20.189], [8.874, 0.922, 21.988], [1.969, 5.513, 19.347], [5.372, 8.895, 21.791], [5.799, 2.445, 16.552], [9.38, 0.972, 17.492], [5.375, 6.173, 21.985], [3.572, 9.981, 20.111], [7.122, 8.944, 23.75], [6.158, 4.041, 15.175], [7.124, 3.695, 23.752], [6.523, 7.92, 19.2], [0.121, 3.694, 23.749], [0.124, 5.062, 22.275], [8.875, 7.647, 23.379], [8.875, 6.174, 21.988], [10.254, 2.421, 19.671], [8.867, 0.875, 19.522], [0.024, 10.354, 20.247], [0.107, 7.894, 19.521], [4.984, 6.663, 17.174], [2.857, 0.237, 16.106], [6.917, 10.418, 13.119], [2.447, 0.47, 11.169], [6.316, 2.11, 11.631], [5.666, 1.291, 18.407], [9.809, 7.012, 16.754], [9.327, 10.086, 17.15], [3.844, 3.892, 13.955], [2.117, 7.5, 17.824], [0.951, 1.91, 15.706], [9.214, 9.5, 9.723], [6.878, 8.926, 15.407], [8.76, 9.427, 18.247], [10.431, 0.383, 14.187]]}, "structure_after_r2SCAN": {"cell_angstrom": [10.5, 10.5, 29.0], "elements": "O O O O O O Si O Si Si Si O O O O O Si Si Si O O O O O O Si Si Si O O O Si O O O O Si O O O O Si O O O O Si Si O O Si Si O O Si O O O O O Si Si Si Si O O O Si O O O Si O O Hf O O Hf Hf Hf O O O Hf O O O O Hf O O O Hf O O Hf O O O O Hf O Hf O O Hf O O O O O O Hf Hf Hf O Hf Hf O O O Hf Hf O Hf O O O Hf O Hf O O O O O O O O Hf Hf O O Hf O O O Sr O Sr O O Sr B Sr B O Sr O O Sr", "tags": "01000110010010111010110110011101111010000110111101110000110000011010101022221112112112212212212122211122122221112211111112221112121121212122221111111111111111111", "positions_angstrom": [[2.609, 7.785, 8.233], [8.703, 0.89, 11.258], [5.663, 5.964, 8.45], [4.306, 8.141, 6.284], [8.296, 1.01, 6.121], [4.702, 5.359, 12.202], [9.766, 2.159, 11.391], [8.242, 5.737, 7.445], [5.286, 4.387, 8.384], [8.959, 4.713, 12.599], [10.488, 8.053, 6.399], [6.395, 3.799, 7.374], [10.462, 5.324, 12.405], [2.153, 3.563, 5.665], [0.578, 1.56, 11.986], [1.093, 9.169, 10.054], [6.878, 5.447, 14.836], [8.825, 5.439, 5.958], [1.287, 7.86, 9.186], [3.838, 4.085, 7.722], [4.577, 1.245, 9.904], [1.448, 7.389, 12.781], [0.274, 1.742, 5.954], [6.585, 7.385, 11.848], [6.655, 10.251, 10.347], [6.728, 1.001, 6.451], [0.624, 3.317, 6.199], [4.932, 2.565, 10.886], [7.862, 7.182, 9.598], [9.88, 2.84, 9.918], [6.477, 1.127, 8.079], [5.638, 0.306, 9.178], [7.424, 6.046, 16.224], [4.078, 7.968, 12.47], [5.348, 3.735, 9.842], [6.797, 8.0, 7.469], [0.44, 2.37, 8.772], [1.538, 8.068, 5.881], [9.853, 0.628, 8.149], [2.889, 5.972, 6.209], [6.051, 10.086, 6.028], [0.401, 6.757, 11.747], [2.131, 9.811, 13.36], [4.785, 4.361, 5.305], [3.727, 2.612, 11.884], [9.043, 3.117, 12.502], [6.478, 10.259, 14.562], [2.72, 8.316, 13.386], [9.567, 6.902, 5.661], [8.082, 5.24, 11.333], [5.216, 6.776, 12.588], [7.925, 6.831, 11.186], [9.976, 4.324, 5.629], [4.895, 9.647, 8.349], [7.15, 6.618, 8.262], [6.222, 2.207, 5.468], [0.214, 5.119, 19.876], [1.0, 6.608, 10.23], [7.487, 4.775, 5.196], [0.604, 3.731, 7.753], [3.409, 4.463, 6.188], [5.507, 8.925, 7.031], [6.265, 3.812, 5.754], [7.126, 0.679, 11.655], [3.186, 7.846, 14.86], [0.049, 7.833, 8.05], [8.27, 5.32, 13.926], [2.859, 7.511, 6.649], [9.379, 7.54, 11.623], [9.984, 9.557, 6.05], [1.756, 1.665, 9.122], [9.77, 0.587, 6.542], [8.908, 3.719, 21.463], [1.915, 8.97, 21.47], [7.159, 10.384, 21.948], [3.659, 1.324, 23.477], [4.677, 9.414, 17.196], [5.048, 8.147, 15.692], [2.054, 2.339, 19.666], [5.41, 2.471, 23.051], [9.564, 3.988, 17.263], [1.88, 3.7, 18.17], [3.664, 9.015, 23.428], [1.705, 9.416, 19.146], [9.782, 9.481, 15.765], [1.912, 6.248, 21.66], [7.161, 6.574, 23.472], [5.784, 4.039, 17.708], [7.16, 5.134, 21.946], [1.911, 3.72, 21.465], [1.745, 0.949, 18.21], [5.413, 3.717, 21.464], [3.66, 10.383, 21.951], [1.603, 6.385, 17.078], [8.91, 8.968, 21.466], [0.446, 2.534, 17.134], [0.162, 6.574, 23.474], [5.409, 0.996, 21.662], [7.161, 1.325, 23.472], [1.716, 8.852, 17.13], [9.003, 4.24, 19.174], [4.123, 2.287, 15.64], [8.909, 2.471, 23.048], [3.662, 3.766, 23.422], [8.589, 6.349, 18.528], [1.913, 7.719, 23.052], [1.911, 0.998, 21.662], [0.16, 1.326, 23.475], [3.662, 6.572, 23.473], [2.74, 7.556, 18.746], [5.829, 6.595, 14.178], [7.721, 2.534, 19.329], [0.16, 10.385, 21.95], [3.661, 5.134, 21.946], [8.726, 8.135, 19.479], [6.962, 1.11, 15.307], [5.429, 9.837, 18.933], [5.706, 3.075, 19.438], [6.994, 4.912, 19.805], [4.885, 10.03, 14.473], [3.917, 2.28, 19.841], [5.411, 7.72, 23.048], [1.911, 2.471, 23.05], [0.16, 9.016, 23.426], [6.45, 6.103, 18.065], [3.652, 5.066, 19.846], [7.326, 10.293, 19.875], [8.91, 0.995, 21.66], [1.989, 5.618, 19.024], [5.409, 8.968, 21.463], [5.84, 2.456, 16.317], [9.474, 0.988, 17.159], [5.411, 6.246, 21.658], [3.602, 10.053, 19.801], [7.158, 9.017, 23.422], [6.144, 4.032, 14.921], [7.161, 3.768, 23.424], [6.56, 7.982, 18.904], [0.158, 3.767, 23.421], [0.16, 5.135, 21.947], [8.911, 7.72, 23.051], [8.911, 6.247, 21.66], [10.291, 2.485, 19.322], [8.911, 0.931, 19.192], [0.057, 10.423, 19.919], [0.167, 7.933, 19.26], [4.934, 6.657, 16.968], [2.901, 0.24, 15.816], [7.147, 10.364, 13.021], [2.465, 0.482, 11.1], [6.331, 2.07, 11.618], [5.729, 1.319, 18.148], [9.754, 7.022, 16.399], [9.37, 10.099, 16.85], [3.73, 3.9, 13.867], [2.091, 7.593, 17.495], [1.037, 2.005, 15.389], [9.216, 9.469, 9.682], [6.939, 8.885, 15.291], [8.804, 9.464, 17.952], [10.398, 0.447, 14.008]]}, "run_times": ["melt and quench of 2 cells with the learned potential PET-MAD, 64 runs (161 atoms): 2,542 to 6,473 s each on 4 vCPUs (AMD EPYC, Intel Xeon).", "r²SCAN relaxation, 127 runs (161 atoms): 115 to 875 s each on 16 vCPUs (AMD EPYC, Intel Xeon).", "HSE06 single point, 4 runs (161 atoms): 391 to 465 s each on 16 vCPUs (AMD EPYC)."]}